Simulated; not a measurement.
{"formula": "Ca3Au2In3", "space_group": "P-62m", "property": "Mössbauer parameters", "of": {"nucleus": "197Au"}, "method": {"name": "r²SCAN", "program": "dft", "known_error": "Those of linear gold(I) were 11 to 38% too small, and those of square-planar gold(III) up to 1.9 mm/s off, most of all where the measured one is near zero."}, "notes": ["Spin–orbit coupling is left out, which can move the gradients at and beside Au and In. In our tests it moved some heavy elements' by next to nothing, and Bi's in Bi₂Se₃ by over half.", "The line was fitted to shifts from −1.47 to +2.45 mm/s, so one outside that range may be further off."], "values": {"sites": {"Au": {"isomer_shift_mm_per_s": null, "quadrupole_splitting_mm_per_s": 3.22, "Vzz_1e21_V_per_m2": 30.4, "asymmetry": 0, "Vzz_axis": "along c"}}}, "structure": {"cell": {"a": 7.763, "c": 3.889}, "sites": [["Ca", "3f", 0.4092, 0, 0], ["Au", "2d", "1/3", "2/3", 0.5], ["In", "3g", 0.7669, 0, 0.5]], "relaxed_in": "r²SCAN", "starting_structure": "a calculated one from the Alexandria database"}, "ground_state": {"method": "r²SCAN", "program": "dft", "energy_above_hull_meV_per_atom": 47, "magnetic_order": "none"}, "notes_on_the_results": {"notes": ["The parameters are for atoms at rest. Velocities are for the γ ray of 77.3 keV. The splitting has the sign of eQVzz, for the ground level's tabulated quadrupole moment Q of +547 mb (Stone, IAEA, INDC(NDS)-0833, 2021).", "At Au the isomer shift comes out as +6.35 mm/s.", "By Löwdin's projections in the DFT code, Au's d orbitals hold 9.67 electrons, and dxy + dx²−y² − (dxz + dyz)/2 − dz² is −0.01, with z along the axis of Vzz. These counts move charge from anions to cations, so they compare only between sites with like neighbours, and to about 0.03 electron. A positive imbalance makes Vzz more positive, but uneven p orbitals, which aren't counted, often outweigh it.", "The isomer shift is against a source in Pt, from the density at the nucleus by a straight line that is fitted to the measured shifts of 12 sites. It misses those by nearly a fifth of their range, so the shift isn't given as a value."]}, "run_times": {"this_property": ["r²SCAN single point with electric field gradients (8 atoms, 2,541 k-points): 84 s on 4 vCPUs (Intel Xeon).", "r²SCAN single point with electric field gradients on a coarser k-mesh as a check (8 atoms, 1,024 k-points): 36 s on 4 vCPUs (Intel Xeon).", "r²SCAN single point (8 atoms, 637 k-points): 27 s on 4 vCPUs (AMD EPYC).", "Together these used 9.8 vCPU-minutes."]}}